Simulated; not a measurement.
{"formula": "Tl2TmYSe4", "space_group": "P2/m", "property": "effective masses", "method": {"name": "r²SCAN+rVV10 without spin–orbit coupling or phonons, as the bare bands' conductivity masses, averaged over each edge's carriers at 300 K", "program": "Our DFT code and BoltzTraP2 26.3.1", "known_error": "We have no test with 4f electrons in the core, and in our tests against HSE06 with spin–orbit coupling, r²SCAN's mean masses were 8% off for the electrons of 12 semiconductors and 13% off for the holes of nine, which were mostly too light."}, "notes": ["A carrier's mass is the harmonic mean over directions.", "The distance to the next band is the least at one k-point, among the states within 0.1 eV of the edge.", "Spin–orbit coupling on its heavy atoms can change the masses markedly.", "Real 4f levels, which are left out, can lie within the gap, and then take the place of a band edge.", "Coordinates of k are in the reciprocal axes of the conventional cell.", "The remaining notes are on the crystal's structure and ground state.", "Tm is calculated as trivalent, with its 4f electrons held in the core, so their moment and levels are left out. Its PAW file is pslibrary's, regenerated with an added f projector that was set by agreement with VASP.", "Tm's empty 4f level may really lie below the conduction band, and narrow the gap.", "The gap in r²SCAN+rVV10 is typically 20 to 30% too narrow, by our tests.", "With spin–orbit coupling a gap in r²SCAN+rVV10 is usually too narrow, so it needn't be nearer the real one than the gap without.", "The ground state's values with spin–orbit coupling are our DFT code's without it, plus the changes that VASP finds in r²SCAN, since our DFT code can't add it with our PAW files that hold 4f electrons in the core."], "caution": "The crystal's structure or ground state is in some doubt; see the notes after the results.", "values": {"electron_mass_mₑ": 0.93, "electron_masses_by_direction_mₑ": {"at 2° from the normal to the ab plane": 0.81, "at 2° from a": 0.96, "along b": 1.1}, "electron_density_of_states_mass_mₑ": 1.6, "effective_density_of_conduction_states_at_300_K_per_cm3": 5.2e+19, "conduction_bottom_at": "near k = (0.5, 0.45, −0.5)", "distance_to_the_next_conduction_band_eV": 0.01, "hole_mass_mₑ": 0.28, "hole_masses_by_direction_mₑ": {"normal to the ab plane": 0.16, "along a": 0.46, "along b": 0.46}, "hole_density_of_states_mass_mₑ": 0.31, "effective_density_of_valence_states_at_300_K_per_cm3": 4.4e+18, "valence_top_at": "zone-boundary point k = (0, 0, 0.5)", "distance_to_the_next_valence_band_eV": 1.0}, "structure": {"cell": {"a": 7.115, "b": 4.107, "c": 8.054, "beta": 107.12}, "sites": [["Tl", "1a", 0, 0, 0], ["Tl", "1e", 0.5, 0.5, 0], ["Tm", "1f", 0, 0.5, 0.5], ["Y", "1g", 0.5, 0, 0.5], ["Se", "2m", 0.2309, 0, 0.7036], ["Se", "2n", 0.2613, 0.5, 0.2947]], "relaxed_in": "r²SCAN+rVV10", "starting_structure": "a calculated one from the Alexandria database"}, "ground_state": {"method": "r²SCAN+rVV10", "program": "our DFT code", "energy_above_hull_meV_per_atom": 1, "magnetic_order_without_4f_moments": "none"}, "notes_on_the_results": {"notes": ["The remaining notes are on the crystal's structure and ground state.", "The ground state's band edges weren't searched for again with spin–orbit coupling, so its gap with that may be too wide."]}, "run_times": {"this_property": ["Our DFT code, r²SCAN+rVV10 single point with band energies, 5 runs (8 atoms, 48 k-points): from 10 s (bands at 72 k-points) to 27 s (bands at 320 k-points) on 16 vCPUs (Intel Xeon), summing to 80 s.", "Our DFT code, r²SCAN+rVV10 single point with band energies, 2 runs (8 atoms, 48 k-points): 15 s (bands at 1 k-point) and 29 s (bands at 52 k-points) on 4 vCPUs (Intel Xeon).", "BoltzTraP2, band interpolation and Boltzmann transport (8 atoms, 5 bands, 621 irreducible k-points): 29 s on 4 vCPUs (AMD EPYC).", "Together these used 26 vCPU-minutes."]}}